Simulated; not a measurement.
{"formula": "Cs4VS4", "space_group": "P4_2/nmc", "property": "Bader charges", "method": {"name": "r²SCAN+rVV10, with Bader's analysis of the density", "program": "our DFT code", "known_error": "In our tests on over 100 crystals, our DFT code's and VASP's mean charges of an element differed by 0.01 e in the median, and by about 0.3 e at most, in perchlorates, where our DFT code's match a calculation with all the electrons."}, "notes": ["A Bader charge is not an oxidation state: in a salt it's usually smaller, and in an alloy it also counts how the atoms share the space.", "Our own script averages the atoms' charges, and gives any maximum of the density on a bond between two like atoms of a non-metal or metalloid to those atoms.", "The remaining notes are on the crystal's structure and ground state.", "Without a U, the gap in r²SCAN+rVV10 of a compound with moments on an open d shell can be several times too narrow.", "r²SCAN+rVV10 can choose the wrong magnetic order, or give one to a crystal that really has none."], "caution": "The crystal's structure or ground state is in some doubt; see the notes after the results.", "values": {"mean_charges_e": {"Cs": 0.79, "V": 1.56, "S": -1.18}, "mean_basin_volumes_Å3": {"Cs": 39.9, "V": 10.2, "S": 37.9}}, "structure": {"origin_choice": 2, "cell": {"a": 9.471, "c": 7.192}, "sites": [["Cs", "8g", 0.25, 0.0321, 0.606], ["V", "2a", 0.75, 0.25, 0.75], ["S", "8g", 0.25, 0.5524, 0.0823]], "relaxed_in": "r²SCAN+rVV10", "starting_structure": "a calculated one from the Alexandria database"}, "ground_state": {"method": "r²SCAN+rVV10", "program": "our DFT code", "energy_above_hull_meV_per_atom": 0, "magnetic_order": "ferromagnetic", "kind_of_order_is_decided_in_this_method": false}, "notes_on_the_results": {"notes": ["The remaining notes are on the crystal's structure and ground state.", "The magnetic order is undecided, since the lowest states are too close to rank with confidence. The spins lie 7.2 Å or more apart and hardly couple, so they would be paramagnetic at all but the lowest temperatures.", "The gap depends on the order: in r²SCAN+rVV10 and on the same k-points, another state, with opposed spins and no net moment, has a gap that is 0.16 eV wider."]}, "run_times": {"this_property": ["Our DFT code, r²SCAN+rVV10 single point with Bader charges (18 atoms, 64 k-points, spin-polarised): 36 s on 16 vCPUs (Intel Xeon)."]}}